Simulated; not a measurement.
{"formula": "ZnBeSe2", "space_group": "Cm", "property": "second-order optical susceptibility", "method": {"name": "r²SCAN perturbation theory to third order, for the electrons at low frequency with the ions held", "program": "The DFT code, with our own scripts for the figures over directions", "known_error": "In our tests on 17 crystals with gaps over 1.5 eV in r²SCAN, a main entry was typically 15% from the one measured with infrared light and at worst 3 times it, in NaNO₂, and small entries were far rougher."}, "notes": ["The response has local fields but no excitons, and keeps r²SCAN's own gap, which is about 3.0 eV on its k-mesh, though a mesh can miss the band edges.", "d is half of χ⁽²⁾, in Voigt's notation with x along a, y along b and z normal to both. Symmetry, and Kleinman's at low frequency, gives the entries that aren't listed, and all change sign in the inverted crystal.", "A powder's d is Kurtz and Perry's root mean square over orientations, which ignores phase matching. The largest d is a size, without its sign.", "The remaining notes are on the crystal's structure and ground state.", "The gap in r²SCAN is typically 20 to 30% too narrow, by our tests."], "values": {"powder_d_pm_per_V": 8.86, "largest_d_with_pump_and_harmonic_polarised_alike_pm_per_V": 13.5, "light_polarised_for_that_d": "at θ = 29° from z and φ = 180° from x", "d_pm_per_V": {"d11": 10.9, "d32": -8.76, "d13": -6.92, "d33": 6.21, "d31": 4.73, "d12": -4.43}, "refractive_indices_for_light_polarised": {"at θ = 85° from z and φ = 0° from x": 2.437, "along b": 2.439, "at θ = 5° from z and φ = 180° from x": 2.465}, "miller_ratio_pm_per_V": 0.071}, "structure": {"cell": {"a": 12.651, "b": 3.815, "c": 6.663, "beta": 99.62}, "sites": [["Zn", "2a", 0, 0, 0], ["Zn", "2a", 0.244, 0, 0.7361], ["Be", "2a", 0.4933, 0, 0.4861], ["Be", "2a", 0.7489, 0, 0.2486], ["Se", "2a", 0.1955, 0, 0.0757], ["Se", "2a", 0.4391, 0, 0.7872], ["Se", "2a", 0.6731, 0, 0.5305], ["Se", "2a", 0.9292, 0, 0.3205]], "relaxed_in": "r²SCAN", "starting_structure": "a calculated one from the Alexandria database"}, "ground_state": {"method": "r²SCAN", "program": "dft", "energy_above_hull_meV_per_atom": 19, "magnetic_order": "none"}, "notes_on_the_results": {"notes": ["Miller's ratio is the powder's d over the cube of the mean linear susceptibility. The run bounds its own numerical error at 0.01 pm/V in an entry of d."]}, "run_times": {"this_property": ["r²SCAN DFPT Raman tensors and χ⁽²⁾ with their ground state (8 atoms, 16 k-points, 432-point k-mesh for the density and further k-points of its own for the field's response): 3.4 min on 16 vCPUs (Intel Xeon)."]}}